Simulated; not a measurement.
{"formula": "Ge2SeS", "space_group": "P2_1/m", "property": "Seebeck coefficient against doping and temperature", "of": {"carriers": "electrons"}, "method": {"name": "Boltzmann equation at a constant relaxation time, on r²SCAN's bands with spin–orbit coupling and without rVV10", "program": "The DFT code and BoltzTraP2 26.3.1", "known_error": "In our only tests with gaps over 1 eV in r²SCAN, on three oxides and TiCoSb, whose gaps reach 2.2 eV, it fell short of all 14 measured coefficients, typically by a third. Our checks add no k-points between the lines that a note describes, so a value can occasionally be off by several times what they show, above all where many bands cross near an edge, as in a supercell."}, "notes": ["Each mass is that of one parabolic band with as many electrons and the same conductivity or Seebeck coefficient. Those are of the electrons alone, and count the undoped crystal's own among them.", "The values without an axis are for grains of all orientations side by side. In so low a symmetry the axes are the conductivity's principal ones, which are found anew at each doping and temperature.", "While one sign of carrier conducts, the coefficient depends on how the relaxation time changes with energy, and not on its length. The second set of values has scattering in proportion to the density of states, which in doped crystals missed measurements by more, nearly always falling short, and sometimes had the wrong sign.", "The highest power factor is sought among the dopings of 10¹⁷ to 10²¹ per cm³ that give the coefficient the carriers' own sign, and leave the Fermi level within 0.5 eV of the gap.", "Doping only moves the Fermi level in the static crystal's bands, which is crude at 10²¹ per cm³. Phonon drag and polarons are left out, and whether the crystal can be so doped or so heated isn't calculated.", "The remaining notes are on the crystal's structure and ground state.", "The gap in r²SCAN+rVV10 is typically 20 to 30% too narrow, by our tests."], "caution": "Some of these results are doubtful; see the notes after them.", "values": {"net_doping_per_cm3": [1e+18, 1e+19, 1e+20, 1e+21], "seebeck_coefficient_microvolt_per_K": {"300 K": [-574, -379, -199, -52], "600 K": [-667, -468, -273, -97], "900 K": [-702, -515, -318, -134]}, "seebeck_coefficient_with_scattering_by_density_of_states_microvolt_per_K": {"300 K": [-455, -263, -124, -34], "600 K": [-596, -399, -216, -65], "900 K": [-645, -460, -266, -92]}, "seebeck_coefficient_by_axis_microvolt_per_K": {"best conducting": {"300 K": [-552, -358, -186, -51], "600 K": [-657, -460, -266, -95], "900 K": [-697, -508, -312, -129]}, "second": {"300 K": [-614, -415, -215, -51], "600 K": [-677, -478, -280, -97], "900 K": [-710, -520, -322, -136]}, "third": {"300 K": [-604, -406, -214, -54], "600 K": [-679, -481, -284, -104], "900 K": [-706, -526, -329, -144]}}, "conductivity_over_relaxation_time_1e18_per_ohm_m_s": {"300 K": [0.073, 0.73, 6.9, 61], "600 K": [0.066, 0.65, 6.5, 58], "900 K": [0.062, 0.61, 6.0, 55]}, "conductivity_over_relaxation_time_by_axis_1e18_per_ohm_m_s": {"best conducting": {"300 K": [0.14, 1.3, 12, 95], "600 K": [0.11, 1.1, 10, 90], "900 K": [0.098, 0.96, 9.5, 84]}, "second": {"300 K": [0.052, 0.52, 5.6, 55], "600 K": [0.055, 0.55, 5.5, 52], "900 K": [0.053, 0.53, 5.2, 49]}, "third": {"300 K": [0.032, 0.33, 3.4, 34], "600 K": [0.034, 0.34, 3.4, 33], "900 K": [0.034, 0.33, 3.3, 32]}}, "undoped_seebeck_coefficient_microvolt_per_K": {"600 K": -478, "900 K": -330}, "undoped_seebeck_coefficient_with_scattering_by_density_of_states_microvolt_per_K": {"600 K": -311, "900 K": -245}, "undoped_seebeck_coefficient_by_axis_microvolt_per_K": {"best conducting": {"600 K": -484, "900 K": -370}, "second": {"600 K": -667, "900 K": -468}, "third": {"600 K": -221, "900 K": -80}}, "undoped_conductivity_over_relaxation_time_1e18_per_ohm_m_s": {"600 K": 0.0001, "900 K": 0.0099}, "undoped_conductivity_over_relaxation_time_by_axis_1e18_per_ohm_m_s": {"best conducting": {"600 K": 0.00016, "900 K": 0.015}, "second": {"600 K": 7.6e-05, "900 K": 0.0078}, "third": {"600 K": 6e-05, "900 K": 0.0067}}, "undoped_carriers_of_each_sign_per_cm3": {"600 K": 1000000000000000.0, "900 K": 1.1e+17}, "fermi_level_above_the_conduction_band_bottom_eV": {"300 K": [-0.09, -0.03, 0.04, 0.19], "600 K": [-0.26, -0.14, -0.01, 0.18], "900 K": [-0.45, -0.27, -0.08, 0.16]}, "conductivity_mass_in_electron_masses": {"300 K": [0.39, 0.39, 0.41, 0.46], "600 K": [0.43, 0.43, 0.44, 0.48], "900 K": [0.47, 0.47, 0.47, 0.52]}, "seebeck_mass_in_electron_masses": {"300 K": [1.9, 1.9, 2.0, 1.7], "600 K": [1.9, 1.9, 1.9, 1.7], "900 K": [1.8, 1.8, 1.8, 1.7]}, "highest_power_factor_over_relaxation_time_1e10_W_per_m_K2_s": {"300 K": 30, "600 K": 65, "900 K": 100}, "doping_at_that_power_factor_per_cm3": {"300 K": 2e+20, "600 K": 4e+20, "900 K": 7e+20}, "seebeck_coefficient_at_that_power_factor_microvolt_per_K": {"300 K": -149, "600 K": -160, "900 K": -162}, "gap_of_these_bands_eV": 1.22}, "structure": {"cell": {"a": 4.499, "b": 3.708, "c": 10.725, "beta": 90.54}, "sites": [["Ge", "2e", 0.1103, 0.25, 0.3669], ["Ge", "2e", 0.3631, 0.25, 0.8847], ["Se", "2e", 0.5082, 0.25, 0.6536], ["S", "2e", 0.9856, 0.25, 0.1462]], "relaxed_in": "r²SCAN+rVV10", "starting_structure": "an ordered model of a disordered alloy, made by putting other elements into a structure from the Materials Project or the Crystallography Open Database and relaxing it with the learned potential PET-OMat"}, "ground_state": {"method": "r²SCAN+rVV10", "program": "dft", "energy_above_hull_meV_per_atom": 30, "magnetic_order": "none"}, "notes_on_the_results": {"notes": ["The undoped crystal's own electrons and holes change the coefficient by 10 μV/K or more up to 10¹⁸ per cm³ at 900 K, and the second set's often at heavier doping and lower temperature too. Those values hang on the gap, and on giving electrons and holes the same relaxation time. r²SCAN usually makes a gap too narrow. HSE06 gives these bands a gap of 1.52 eV.", "The bands have a gap of 1.22 eV, against a gap of 1.23 eV without spin–orbit coupling.", "Within 0.3 eV of their bottom, the conduction bands have minima at Γ (one valley), at a point near k = (0.02, 0.35, 0.17) (2 valleys, 0.04 eV higher), at a point near k = (0.12, 0.5, 0.03) (2 valleys, 0.07 eV higher) and at a point near k = (0.39, 0, 0.17) (2 valleys, 0.24 eV higher). Here k is in the reciprocal axes of the conventional cell. Valleys with a barrier of under 15 meV between them count as one. Where two bands cross, the interpolation can make the crossing look like a valley.", "The sums count the calculated bands' states within 1.2 eV of the band edges, with BoltzTraP2's limit on the Fermi function's argument (fd._FD_XMAX) set to 60. For the second set, our script finds the mean squared velocity at each energy in bins of 0.005 meV, on up to eight randomly shifted k-meshes.", "BoltzTraP2 interpolated the bands from 3,345 k-points that symmetry leaves distinct, and misses further points near the edges by about 1 meV. The crystal's lattice planes lie up to 10.7 Å apart, so each k-point near a band edge was put on a line of 16 across the zone, at right angles to those planes. As a check, the sums were repeated with lines of half as many, and with a Fourier series that is smoother from one line to the next, each time with other random shifts. That changes the given tables of Seebeck coefficients and conductivities by 2% or less, with a coefficient's size taken as at least 86 μV/K and at most 500.", "The undoped values hang on the gap, and the coefficient above all on the assumption that electrons and holes have the same relaxation time. At 600 K they hold only for a perfect crystal, since a real one's defects can outnumber so few carriers. At 300 K so few carriers cross the gap that they aren't given."]}, "run_times": {"this_property": ["r²SCAN single point, 2 runs (8 atoms): 7 s (60 k-points) and 12 s (200 k-points) on 4 vCPUs (AMD EPYC).", "r²SCAN single point with band energies, 2 runs (8 atoms, 60 k-points): 6 s (bands at 24 k-points) and 16 s (bands at 110 k-points) on 4 vCPUs (AMD EPYC).", "r²SCAN+SOC single point with band energies, 4 runs (8 atoms, 60 k-points): from 8 s (bands at 32 k-points) to 39 s (bands at 266 k-points) on 16 vCPUs (AMD EPYC), summing to 89 s.", "r²SCAN+SOC single point with band energies, 12 runs (8 atoms, 60 k-points): from 2.8 min to 5.7 min (both of those: bands at 230 k-points) on 4 vCPUs (Intel Xeon), summing to 48 min.", "BoltzTraP2, band interpolation and Boltzmann transport, 3 runs (8 atoms, 10 bands): from 2.0 min (1,803 irreducible k-points) to 3.8 min (3,345 irreducible k-points) on 16 vCPUs, summing to 8.6 min.", "BoltzTraP2, band interpolation and search for valleys (8 atoms, 10 bands, 595 irreducible k-points): 25 s on 4 vCPUs (AMD EPYC).", "Together these used 5.9 vCPU-hours."]}}